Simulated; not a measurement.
{"formula": "BaCa3Pt", "space_group": "I4mm", "property": "one free layer's structure and bands, and the energy to peel it off the crystal", "method": {"name": "r²SCAN+rVV10", "program": "dft", "known_error": "In our tests its exfoliation energies lay within the wide scatter of measurements for three crystals and 35% under the one measurement for a fourth, and of gapless layers only graphene has been compared, whose work function it put 0.3 eV too low."}, "notes": ["Energies are for each Å² that the layer has in the crystal.", "The layer is polar, so its work functions are for its lower face and then its upper one, by the heights in its structure.", "The layer's values leave out spin–orbit coupling.", "The layer was relaxed with about 14 Å of vacuum between its images, keeping its symmetry, and wasn't tested for distortions or unstable vibrations. Its cell is converged to about 0.3% by its stress, with any steps made between relaxations in fixed cells.", "The space group and the ground state are the bulk crystal's, as are the sizes of the errors in the later notes, though their warnings about the method hold for the layer too."], "caution": "Some of these results are doubtful; see the notes after them.", "values": {"exfoliation_energy_meV_per_Å2": 63.8, "exfoliation_energy_meV_per_atom": 418, "layer_band_gap_eV": 0.0, "layer_states_at_fermi_level_per_eV_per_atom": 0.35, "layer_work_function_eV": [2.34, 2.63], "layer_step_in_vacuum_level_eV": 0.29, "layer_magnetic_order": "none", "layer_thickness_between_outermost_nuclei_Å": 5.76, "layer_strain_when_freed_percent": -2.7, "layer_spacing_in_the_crystal_Å": 5.95, "shortest_contact_between_layers_Å": 4.05}, "structure": {"free_layer": {"layer_group_in_its_standard_setting": "p4mm", "cell": {"a": 5.568, "b": 5.568, "gamma": 90.0}, "columns": ["element", "x", "y", "height_Å"], "atoms": [["Ba", 0.0, 0.0, -2.878], ["Ca", 0.0, 0.5, 0.217], ["Ca", 0.5, 0.0, 0.217], ["Ca", 0.0, 0.0, 2.878], ["Pt", 0.0, 0.0, 0.132]], "relaxed_in": "r²SCAN+rVV10"}, "bulk_crystal": {"cell": {"a": 5.722, "c": 11.895}, "sites": [["Ba", "2a", 0, 0, 0], ["Ca", "2a", 0, 0, 0.4883], ["Ca", "4b", 0, 0.5, 0.2449], ["Pt", "2a", 0, 0, 0.255]], "relaxed_in": "r²SCAN+rVV10", "starting_structure": "a calculated one from the Alexandria database"}}, "ground_state": {"method": "r²SCAN+rVV10", "program": "dft", "energy_above_hull_meV_per_atom": 39, "magnetic_order": "none"}, "notes_on_the_results": {"notes": ["Those differ slightly, which adds to the error of any difference between the runs, and can by itself fail a check.", "The shortest contact between the crystal's layers is Ba–Ca, which may be partly a chemical bond, unlike those in the van der Waals crystals of our tests."]}, "run_times": {"this_property": ["r²SCAN+rVV10 single point (5 atoms, 1,100 k-points): 57 s on 4 vCPUs (AMD EPYC).", "r²SCAN+rVV10 single point (5 atoms, 1,100 k-points): 28 s on 16 vCPUs (AMD EPYC).", "r²SCAN+rVV10 single point, 4 runs (5 atoms, 100 k-points, cell with vacuum): from 40 s to 2.3 min (spin-polarised) on 4 vCPUs (AMD EPYC), summing to 5.8 min.", "r²SCAN+rVV10 relaxation in a fixed cell, 4 runs (5 atoms, 100 k-points, cell with vacuum): from 38 s (3 steps) to 58 s (5 steps) on 16 vCPUs, summing to 3.2 min.", "r²SCAN+rVV10 single point with band energies (5 atoms, 100 k-points, bands at 62 k-points, cell with vacuum): 35 s on 16 vCPUs (AMD EPYC).", "Together these used 95 vCPU-minutes."]}}